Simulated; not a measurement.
{"formula": "La4SnTe2S", "space_group": "Imma", "property": "relaxed structure and formation energy", "method": {"name": "r²SCAN+rVV10", "program": "dft"}, "notes": ["A learned potential took the relaxation's first steps, and DFT finished it. No distortion of lower symmetry was looked for, except any that an order of spins or orbitals brings, so the crystal may be unstable against one.", "The values with spin–orbit coupling rest on a further run, with no atom moved. All the others leave it out.", "The hull is built from a list of measured and predicted phases of these elements, in the same method. Most of those were relaxed by a learned potential and then loosely by DFT, which in a few left the potential's cell as it was.", "The states at the Fermi level are averaged over about 0.1 eV.", "A label such as La1 counts that element's sites, in the structure's order.", "The formation energy is relative to double hcp La, grey Sn, trigonal Te and orthorhombic S₈.", "Our list of phases has no other structure of this formula, so none was compared."], "structure": {"cell": {"a": 8.943, "b": 9.051, "c": 12.716}, "sites": [["La", "8h", 0, 0.0202, 0.7536], ["La", "8i", 0.2443, 0.25, 0.9905], ["Sn", "4a", 0, 0, 0], ["Te", "4b", 0, 0, 0.5], ["Te", "4c", 0.25, 0.25, 0.25], ["S", "4d", 0.25, 0.25, 0.75]], "relaxed_in": "r²SCAN+rVV10", "before_relaxation": {"source": "a calculated one from the Alexandria database", "space_group": "Imma", "cell": {"a": 8.951, "b": 9.084, "c": 12.751}, "sites": [["La", "8h", 0, 0.0211, 0.753], ["La", "8i", 0.2453, 0.25, 0.9897], ["Sn", "4a", 0, 0, 0], ["Te", "4b", 0, 0, 0.5], ["Te", "4c", 0.25, 0.25, 0.25], ["S", "4d", 0.25, 0.25, 0.75]]}}, "values": {"formation_energy_eV_per_atom": -1.772, "energy_above_hull_meV_per_atom": 49, "cohesive_energy_eV_per_atom": 5.33, "band_gap_eV": 0.0, "states_at_fermi_level_per_eV_per_atom": 0.45, "unenhanced_sommerfeld_coefficient_mJ_per_K2_per_mol_of_atoms": 1.06, "density_g_per_cm3": 6.21, "volume_Å3_per_atom": 32.17, "magnetic_order": "none", "formation_energy_with_spin_orbit_eV_per_atom": -1.77, "band_gap_with_spin_orbit_eV": 0.0, "states_at_fermi_level_with_spin_orbit_per_eV_per_atom": 0.45, "dimensions_of_bonding": 3, "is_polar": false, "nearest_neighbours_Å": {"La–S": 3.05, "La–Sn": 3.14, "La–Te": 3.22}, "neighbours": {"La1": "2 S at 3.05 Å, 1 Sn at 3.14 Å and 3 Te (1 at 3.23 and 2 at 3.31 Å)", "La2": "1 S at 3.06 Å, 2 Sn at 3.15 Å and 3 Te (2 at 3.22 and 1 at 3.30 Å) [LaSTe₃, with angles of 87, 89, 91 and 178°]", "Sn": "6 La (2 at 3.14 and 4 at 3.15 Å) [octahedron, angles 85 to 95°]", "Te1": "6 La (4 at 3.22 and 2 at 3.23 Å)", "Te2": "6 La (2 at 3.30 and 4 at 3.31 Å)", "S": "6 La (4 at 3.05 and 2 at 3.06 Å)"}, "lowest_mixture_of_other_formulas": [{"formula": "La3SnTe2", "space_group": "C2/c", "share_of_atoms": 0.75, "formation_energy_eV_per_atom": -1.605, "structure_is_from": "Alexandria"}, {"formula": "LaS", "space_group": "Fm-3m", "share_of_atoms": 0.25, "formation_energy_eV_per_atom": -2.466, "structure_is_from": "the Materials Project"}], "energy_above_that_mixture_meV_per_atom": 49}, "notes_on_the_results": {"notes": ["Through its 3 Te and 2 S, La1 shares edges with 8 La, and corners with 9 La (La–S/Te–La 88 to 180°). Through its 3 Te and 1 S, La2 shares edges with 5 La, and corners with 10 La (La–S/Te–La 88 to 180°). That count leaves out Sn.", "No lower state came from starting with parallel spins."], "on_the_method": {"known_error": "On compounds with a large volume per atom in our tests, it missed measured formation enthalpies by 0.06 eV per atom and volumes by 1.7% on average. Its competing phases and elements may have used any of our builds. Put on one zero, their energies agreed within 0.13 meV per atom in nine of ten, but about one magnetic run in fifty ended in another state."}}, "run_times": {"relaxation_and_ground_state": ["The learned potential PET-MAD, first guess at the structure, which DFT may not use (16 atoms): 10 s on 4 vCPUs (Intel Xeon).", "r²SCAN+rVV10 single point, 2 runs (16 atoms): 21 s (72 k-points, light settings) and 35 s (16 k-points, spin-polarised) on 4 vCPUs (Intel Xeon).", "r²SCAN+rVV10 single point, 3 runs (16 atoms): from 11 s (72 k-points, spin-polarised, light settings) to 15 s (192 k-points) on 16 vCPUs (AMD EPYC), summing to 39 s.", "r²SCAN+rVV10 relaxation, 2 runs (16 atoms, 4 steps): 13 s (72 k-points) and 28 s (192 k-points) on 16 vCPUs.", "r²SCAN+rVV10 single point with band energies (16 atoms, 108 k-points, bands at 98 k-points): 34 s on 16 vCPUs (AMD EPYC).", "r²SCAN+rVV10 single point with density of states (16 atoms, 48 k-points, 384-point k-mesh for the density of states): 21 s on 16 vCPUs (AMD EPYC).", "r²SCAN+rVV10+SOC single point with density of states (16 atoms, 48 k-points, 384-point k-mesh for the density of states): 2.9 min on 16 vCPUs (Intel Xeon).", "Together these used 87 vCPU-minutes."]}}